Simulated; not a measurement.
{"formula": "TaN", "space_group": "P-62m", "property": "phonon-limited electrical resistivity", "method": {"name": "Harmonic phonons and their coupling to the electrons by linear response in r²SCAN, without spin–orbit coupling, and then the Boltzmann equation, whose result our own script scales to the converged plasma energy", "program": "dft", "known_error": "In our tests it gave 0.35 to 1.6 times the measured resistivities of 37 compounds, and typically 0.85 times."}, "notes": ["The mesh of phonons stands for a supercell 12 Å wide. The electrons' smearing of 0.4 eV, with which the phonons were calculated, can hide a weak charge-density wave.", "The resistivity that is given without an axis is the inverse of the conductivity's mean over directions, the mean free path is a mean too, and the plasma energy a root mean square.", "Spin–orbit coupling is left out, which may matter with Ta.", "In our tests on 20 superconductors, λ in r²SCAN was typically 1.5 times the value inferred from experiment."], "values": {"resistivity_300K_microohm_cm": 12, "resistivity_by_axis_300K_microohm_cm": {"a": 11, "c": 12}, "resistivity_rise_300K_percent_per_K": 0.44, "resistivity_77K_microohm_cm": 1.2, "resistivity_of_8nm_wire_along_best_of_three_axes_300K_microohm_cm": 31, "current_weighted_mean_free_path_300K_nm": 34, "drude_lifetime_300K_fs": 40, "electronic_thermal_conductivity_by_wiedemann_franz_300K_W_per_m_K": 64, "plasma_energy_eV": 3.2, "root_mean_square_fermi_speed_1e6_m_per_s": 0.75, "states_of_both_spins_at_fermi_level_per_eV_per_atom": 0.08, "electron_phonon_coupling_lambda": 0.12, "transport_electron_phonon_coupling": 0.13, "phonon_energy_below_which_half_of_the_transport_coupling_lies_meV": 23}, "measured": ["Measured: resistivity 128 μΩ cm (ε)."], "structure": {"cell": {"a": 5.2, "c": 2.91}, "sites": [["Ta", "1a", 0, 0, 0], ["Ta", "2d", "1/3", "2/3", 0.5], ["N", "3f", 0.3925, 0, 0]], "relaxed_in": "r²SCAN", "starting_structure": "a measured one from the Crystallography Open Database"}, "ground_state": {"method": "r²SCAN", "program": "dft", "energy_above_hull_meV_per_atom": 0, "magnetic_order": "none"}, "notes_on_the_results": {"notes": ["In μΩ cm, the resistivity is 1207 times the transport coupling, λ_tr, over the square of the plasma energy in eV, times 0.83 for how fully 300 K excites the phonons, and times 0.97 for the rest: the current favours the states that scatter least, and the bands change within kT of the Fermi level. The rise with temperature and the value at 77 K are by Ziman's formula, which at 77 K lay 10 to 80% above the full Boltzmann equation in our tests.", "The wire is a square one along c, the best of three directions at right angles, whose walls scatter every electron diffusely.", "The mean free path isn't scaled to the converged plasma energy, and its convergence with the mesh for the Fermi surface wasn't checked. With an eighth of the points on the mesh for the Fermi surface, the resistivity comes out 2% lower, and changes by up to 3% along single directions, and the wire's differs by 18%. The full mesh's density of states is within 3% of the converged one. The phonons' own mesh wasn't refined. The phonons were calculated directly at only some of the wavevectors that would double the primitive cell, so an instability there could be missed. They are only interpolated at q = (0.5, 0, 0) and q = (0.5, 0, 0.5) in the reciprocal axes of the cell that is given."]}, "run_times": {"this_property": ["r²SCAN single point, 2 runs (6 atoms): 2 s (200 k-points) and 7 s (1,700 k-points) on 4 vCPUs (AMD EPYC).", "r²SCAN relaxation (6 atoms, 637 k-points, 4 steps): 14 s on 4 vCPUs (AMD EPYC).", "r²SCAN DFPT electron–phonon coupling with its ground state, Boltzmann resistivity and Eliashberg equations (6 atoms, 972 k-points, 36-point q-mesh, 18,432-point fine k- and q-mesh): 50 min on 60 vCPUs (Intel Xeon).", "Together these used 51 vCPU-hours."]}}